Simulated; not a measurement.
{"material": "amorphous Ta₅₆Hf₁₇Al₁₅Zr₁₂ oxide", "family": "optical oxide films and glasses", "design": {"base": "Ta", "second": "Zr", "second_percent": 12, "third": "Hf", "third_percent": 17, "fourth": "Al", "fourth_percent": 15}, "nominal_atomic_percent": {"Al": 4.68, "Hf": 5.3, "O": 68.8, "Ta": 17.47, "Zr": 3.74}, "method": "One cell of this glass, which learned potentials quenched from the melt and DFT then relaxed. One cell's values scatter about the glass's. Springs kept the hot anions from pairing. So fast a quench leaves more disorder than a real glass has, and the composition may really crystallise or unmix. VASP then calculated the cells in r²SCAN+rVV10 at one k-point, without spin. A cell counts as relaxed if no force is over 0.15 eV/Å. A learned potential proposes how the ions follow a strain or a field, and directions in which it slides are pinned. That can leave one cell's modulus a fifth too high. The moduli are Voigt's averages, an upper bound. Neighbours are counted within 1.32 times the cation's usual distance to its three nearest anions, and their means are over the cations. The mean bond length averages each kind of bond's median. The formation energy is from the elements' crystals and molecules, whose runs had their own cutoff and k-meshes, with no correction. The electrons' responses are plain r²SCAN's. The spectrum is of independent electrons on a finer mesh, with the empty bands raised by HSE06's shift. Tauc's line is fitted where α is 30,000 to 200,000 per cm, and no gap is given where it ends well below the cells' lowest transitions. The index is at 633 nm, from ε∞ in a finite field, with that spectrum's dispersion.", "check_against_measurements": {"summary": "Against measurements on dense films and bulk glasses of oxides and oxynitrides, this method's mean error, and its root-mean-square error in a change, were: density 1% low and 5% (45 cases); Young's modulus 18% low and 21% (29 cases); index 1% high and 3% (34 cases); dielectric constant κ 3% low and 37% (76 cases); Tauc gap 13% low and 23% (31 cases, and 1 with no value). Over amorphous materials of all sorts, they were 1% high and 2% for 50 bond lengths, and 1% high and 13% for 53 coordination numbers. No formation energy or thermal conductivity was compared.", "properties": {"density": {"bar": "met", "least_change_taken_as_resolved": "12%"}, "Young's modulus": {"bar": "missed, with an error in a change of 21% (23% among films), against a bar of 11% and 64% for predicting no change", "least_change_taken_as_resolved": "26%"}, "refractive index": {"bar": "missed, with an error in a change of 4.1% among films, against a bar of 3.5% and 19% for predicting no change", "least_change_taken_as_resolved": "7%"}, "dielectric constant κ": {"bar": "missed, with an error in a change of 37% (45% among films), against a bar of 15% and 90% for predicting no change", "least_change_taken_as_resolved": "57%"}, "Tauc gap": {"bar": "missed, with an error in a change of 23%, against a bar of 9% and 39% for predicting no change", "least_change_taken_as_resolved": "26%"}, "mean bond length": {"bar": "missed, with an error in a change of 2.7% among films, against a bar of 2% and 22% for predicting no change", "least_change_taken_as_resolved": "4%"}, "mean coordination number": {"bar": "missed, with an error in a change of 13% (15% among films), against a bar of 10% and 69% for predicting no change", "least_change_taken_as_resolved": "17%"}}}, "atoms_in_the_cell": {"Al": 4, "Hf": 5, "O": 69, "Ta": 18, "Zr": 4}, "density_g_per_cm3": 7.577, "youngs_modulus_gpa": 130.072, "mean_coordination": 6.097, "mean_bond_length_angstrom": 2.024, "formation_energy_ev_per_atom": -3.231, "static_dielectric_constant": 18.537, "refractive_index": 2.111, "tauc_gap_ev": 4.76, "bulk_modulus_gpa": 102.731, "shear_modulus_gpa": 50.456, "electronic_dielectric_constant": 4.293, "hse06_gap_between_levels_at_gamma_ev": 4.752, "failures": [], "structure_from_the_learned_potential": {"cubic_cell_side_angstrom": 10.833, "positions_angstrom": {"Al": [[10.832, 7.211, 8.921], [6.624, 4.62, 8.478], [3.75, 7.591, 1.126], [4.319, 10.017, 2.409]], "Hf": [[10.044, 10.604, 2.671], [9.63, 3.992, 9.689], [4.387, 8.079, 5.3], [5.677, 2.283, 6.169], [10.037, 3.337, 2.665]], "O": [[3.463, 4.656, 2.469], [4.465, 2.63, 4.515], [0.752, 9.72, 3.517], [8.302, 2.259, 2.199], [1.363, 6.958, 7.377], [7.187, 6.932, 3.158], [2.271, 3.153, 10.005], [9.356, 2.089, 9.351], [5.589, 5.964, 8.967], [2.755, 4.959, 8.193], [7.443, 8.593, 0.11], [7.892, 5.506, 7.266], [9.95, 3.359, 4.741], [0.047, 5.373, 8.808], [8.599, 10.297, 9.064], [3.299, 9.348, 1.093], [7.68, 2.317, 5.259], [8.967, 0.884, 6.927], [8.29, 9.523, 6.327], [6.37, 7.366, 5.633], [1.549, 7.467, 9.786], [6.157, 0.797, 7.678], [9.878, 7.831, 7.439], [10.357, 5.733, 6.103], [2.308, 8.048, 4.918], [9.096, 8.202, 2.077], [9.793, 0.724, 4.544], [6.919, 1.453, 10.271], [9.621, 7.331, 10.231], [1.562, 1.107, 5.186], [3.842, 1.236, 9.29], [8.544, 10.632, 1.077], [5.92, 4.375, 2.949], [0.133, 1.514, 2.122], [7.427, 3.047, 7.624], [2.685, 9.747, 8.707], [6.09, 0.463, 5.146], [5.886, 10.532, 1.747], [5.291, 9.477, 8.951], [5.57, 2.232, 1.573], [10.016, 3.573, 7.228], [3.805, 1.59, 6.892], [5.034, 3.535, 8.062], [7.807, 4.514, 9.825], [5.494, 7.603, 1.138], [1.412, 0.67, 10.609], [0.45, 9.362, 6.088], [8.211, 5.365, 4.621], [3.694, 9.902, 6.139], [3.867, 7.334, 10.201], [2.881, 2.173, 1.838], [1.021, 4.275, 2.914], [5.07, 8.802, 3.475], [8.029, 10.116, 3.519], [0.03, 9.576, 0.876], [9.33, 5.175, 2.209], [1.886, 5.376, 5.414], [9.338, 7.707, 4.969], [3.284, 10.815, 3.502], [7.354, 7.914, 8.25], [0.422, 0.52, 7.621], [4.059, 7.488, 7.25], [0.342, 6.725, 3.699], [4.317, 6.202, 4.401], [10.686, 3.494, 0.533], [2.52, 6.959, 2.14], [10.798, 9.3, 9.191], [1.625, 3.034, 7.131], [6.252, 4.326, 5.718]], "Ta": [[6.145, 5.587, 4.276], [7.922, 0.219, 5.174], [9.204, 6.707, 3.233], [9.31, 9.116, 10.643], [3.313, 2.825, 8.345], [2.158, 5.649, 3.455], [7.816, 1.269, 8.609], [2.084, 10.231, 4.769], [3.039, 6.783, 8.576], [8.466, 3.974, 5.959], [4.191, 10.651, 8.007], [8.007, 7.368, 6.681], [0.93, 4.851, 7.077], [1.45, 2.261, 0.641], [0.428, 7.444, 5.586], [4.368, 3.066, 2.746], [7.104, 1.185, 1.258], [10.01, 9.979, 7.52]], "Zr": [[1.777, 9.517, 10.475], [5.947, 7.746, 9.787], [10.833, 1.836, 6.14], [6.951, 8.701, 2.137]]}}, "structure_relaxed_by_dft": {"cubic_cell_side_angstrom": 10.786, "positions_angstrom": {"Al": [[0.058, 7.167, 8.891], [6.459, 4.62, 8.452], [3.796, 7.617, 1.18], [4.342, 10.054, 2.451]], "Hf": [[10.017, 10.508, 2.665], [9.482, 4.062, 9.713], [4.384, 8.047, 5.278], [5.622, 2.276, 6.083], [10.035, 3.299, 2.675]], "O": [[3.453, 4.692, 2.365], [4.378, 2.707, 4.477], [0.791, 9.662, 3.501], [8.273, 2.277, 2.189], [1.364, 6.901, 7.39], [7.181, 6.901, 3.14], [2.163, 3.092, 9.871], [9.243, 2.155, 9.365], [5.26, 5.938, 8.943], [2.724, 4.879, 8.14], [7.432, 8.587, 0.105], [7.773, 5.456, 7.275], [9.899, 3.356, 4.748], [0.007, 5.33, 8.787], [8.638, 10.264, 9.058], [3.345, 9.372, 1.156], [7.646, 2.292, 5.262], [8.927, 0.858, 6.905], [8.24, 9.454, 6.343], [6.34, 7.324, 5.606], [1.603, 7.303, 9.783], [6.15, 0.782, 7.545], [9.841, 7.783, 7.419], [10.243, 5.718, 6.116], [2.323, 8.002, 4.891], [9.098, 8.168, 2.039], [9.731, 0.72, 4.509], [6.819, 1.387, 10.195], [9.589, 7.247, 10.186], [1.53, 1.106, 5.159], [3.864, 1.246, 9.233], [8.553, 10.598, 1.074], [5.903, 4.373, 2.887], [0.131, 1.472, 2.094], [7.368, 3.035, 7.609], [2.703, 9.692, 8.643], [6.046, 0.482, 4.978], [5.915, 10.484, 1.767], [5.357, 9.5, 8.937], [5.537, 2.202, 1.566], [9.942, 3.548, 7.242], [3.76, 1.555, 6.82], [4.988, 3.521, 7.967], [7.625, 4.568, 9.817], [5.528, 7.489, 1.123], [1.442, 0.574, 10.551], [0.493, 9.31, 6.082], [8.172, 5.403, 4.66], [3.721, 9.862, 6.088], [3.85, 7.586, 10.169], [2.842, 2.193, 1.764], [1.041, 4.265, 2.948], [5.043, 8.744, 3.432], [8.023, 10.007, 3.526], [0.095, 9.494, 0.884], [9.287, 5.122, 2.223], [1.811, 5.425, 5.403], [9.327, 7.706, 4.942], [3.31, 0.079, 3.524], [7.304, 7.796, 8.212], [0.418, 0.525, 7.623], [4.005, 7.485, 7.199], [0.356, 6.7, 3.679], [4.272, 6.16, 4.362], [10.604, 3.473, 0.537], [2.497, 6.996, 2.119], [0.037, 9.17, 9.155], [1.596, 3.009, 7.034], [6.225, 4.293, 5.66]], "Ta": [[6.123, 5.574, 4.228], [7.875, 0.199, 5.161], [9.196, 6.675, 3.221], [9.326, 9.043, 10.617], [3.25, 2.809, 8.257], [2.187, 5.675, 3.436], [7.774, 1.269, 8.565], [2.103, 10.2, 4.755], [3.16, 6.68, 8.592], [8.406, 3.961, 5.971], [4.196, 10.619, 7.969], [8.011, 7.293, 6.624], [0.885, 4.82, 7.071], [1.396, 2.19, 0.586], [0.465, 7.392, 5.589], [4.325, 3.084, 2.69], [7.094, 1.184, 1.239], [9.986, 9.908, 7.515]], "Zr": [[1.871, 9.372, 10.436], [5.938, 7.767, 9.754], [10.753, 1.821, 6.113], [6.944, 8.657, 2.123]]}}, "run_times": ["melt and quench on the learned potential PET-MAD-S 1.6 (with VASP's single points, to correct its pressure), 6 runs (99 to 100 atoms): 4,722 to 6,425 s each on 4 vCPUs (AMD EPYC, Intel Xeon).", "r²SCAN+rVV10 relaxation in VASP, 6 runs (99 to 100 atoms): 613 to 1,842 s each on 16 vCPUs (AMD EPYC, Intel Xeon).", "r²SCAN response to a field in VASP, 4 runs (99 to 100 atoms): 1,066 to 3,986 s each on 16 vCPUs (AMD EPYC, Intel Xeon).", "r²SCAN+rVV10 force constants in VASP, 4 runs (99 to 100 atoms): 483 to 1,973 s each on 16 vCPUs (AMD EPYC, Intel Xeon).", "r²SCAN+rVV10 elastic constants in VASP, 6 runs (99 to 100 atoms): 756 to 1,313 s each on 16 vCPUs (AMD EPYC, Intel Xeon).", "HSE06 levels in VASP, 4 runs (99 to 100 atoms): 138 to 279 s each on 16 vCPUs (AMD EPYC, Intel Xeon).", "r²SCAN optical spectrum in VASP, 4 runs (99 to 100 atoms): 566 to 899 s each on 16 vCPUs (AMD EPYC, Intel Xeon)."]}